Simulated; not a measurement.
{"conductor": "Ir (fcc)", "boundary": "Σ9 (221)[1-10] symmetric tilt boundary", "disorientation_deg": 38.9, "guest": "H", "series": ["The resistance that guests add to the Σ9 (221)[1-10] symmetric tilt boundary of Ir (fcc)", "The resistance that H adds to conductors' grain boundaries"], "method": "Landauer transmission at zero bias between two semi-infinite perfect crystals, from plane-wave PAW DFT in our DFT code, in r²SCAN, PBEsol, LAK (the meta-GGA of Lebeda, Aschebrock and Kümmel) and PBEsol+SOC (with spin–orbit coupling), all on one structure. The junction's potential comes from a slab of 77 atoms, with about 15 Å or more of each crystal, k-points that span 38 Å or more, a Gaussian smearing of 0.1 eV and no search for lower electronic states. Each crystal's potential comes from a bulk run of its own. The plane waves fade out smoothly around 570 eV in r²SCAN, 480 eV in PBEsol, 570 eV in LAK and 480 eV in PBEsol+SOC. The conductance per area, G, is averaged over the electrons' energies at 300 K, with the atoms at rest, and is summed over 952 inequivalent k-points in r²SCAN, which the program refined. With G₁ and G₂ the perfect crystals' ballistic conductances, the specific resistance is 1/G − (1/G₁ + 1/G₂)/2, a formula that takes the arriving electrons' directions to be randomised. 1 fΩ m² is 10⁻¹⁵ Ω m². Those sizes and methods are of the cell with 4.51 guests per nm². The clean boundary has the same cutoffs, in its own repeat.", "structure_found_by": "The clean boundary is flat, ordered and at 0 K. 1,811 trials on interatomic potentials, ranked by the learned potential PET-MAD, proposed its forms. r²SCAN relaxed the best in a periodic bicrystal, whose boundaries are about 12 Å apart, and this is the lowest that ended soundly, or the simplest that ties with it. It was then set between two perfect crystals at r²SCAN's lattice, which were held at the offset of that bicrystal's grains, and r²SCAN relaxed the 20 Å between them again, in a slab with about 7 Å or more of each. At 1.13 guests per nm², a learned potential proposed the guest's sites, r²SCAN relaxed 9 of them, and the lowest sound one was taken. Each denser cell starts from that site in a smaller repeat, with no new search, so it needn't be the lowest form at its coverage, and whether it would form wasn't calculated. Every cell was relaxed as a bicrystal with guests at one of its two boundaries, whose grains could part and slide, and then between perfect crystals as the clean one was. The guests are an ordered array, and not a random one. The dilute guest had no moment over 0.1 μB, so no cell has spin.", "tests": "On 15 ordered grain boundaries in 11 conductors, 25 Å of each crystal in the slab changed the resistance by at most 0.5%. Relaxing a region about 10 Å thicker around each of those boundaries changed its resistance by at most 2%. As a second code, SIESTA with TBtrans repeated 200 of our smaller ordered boundaries in PBEsol, on the same structures and by the same formula. Of those, 95 had a guest, and 183 were drawn at random. It gave no result on 2 more. Our DFT code's whole resistance differed from SIESTA's by a median 1.3%, and by at most 20%. In seven null tests, in which the guest was the host's own atom in a shaken supercell, the resistance came within 1.5% of the clean boundary's, and our margin for a real change is twice that. Without the refined run, what the guests add in the main method moved by a median 0.2% of the clean boundary's resistance, and by at most 3%, in 51 cells of 19 cases. A null test at copper's coherent twin was then 3.6% off, so without that run the margin is 7% at a boundary that reflects under a tenth.", "lab_check": "We found no usable measurement of what a known amount of an impurity adds to a boundary's resistance. On elemental metals' clean boundaries this method missed its lab check, as in earlier studies, since real polycrystals resisted up to several times as much.", "the_dilute_site": {"about": "In r²SCAN, PBEsol and RPBE, on r²SCAN's structures, scaled to each method's lattice, at a fixed length and at 0 K. A negative energy favours the boundary over the guest's lowest site in the bulk. In 20 tests, twice the area moved such an energy by about 0.04 eV on average (3 to 6% of the mean size), and by 0.2 eV at most. The lab check above isn't of these energies.", "sort": "an added atom", "distance_from_the_boundary's_plane_A": 0.5, "segregation_energy_eV": {"r²SCAN": -0.88, "PBEsol": -0.82, "RPBE": -0.78}}, "by_coverage": [{"guests_per_nm2": 1.13, "guests'_spacing_along_their_rows_and_between_those_A": [9.8, 9.0], "doubts": ["Some of these results are doubtful; see the notes after them."], "results": {"r²SCAN": {"specific_resistance_fOhm_m2": 0.647, "conductance_per_fOhm_m2": 0.8638, "perfect_crystal's_ballistic_conductance_per_fOhm_m2": 1.96, "percent_of_channels_reflected": 55.9, "program's_estimate_of_the_k_sum's_error_in_the_conductance_percent": 0.9}, "PBEsol": {"specific_resistance_fOhm_m2": 0.623, "conductance_per_fOhm_m2": 0.8855, "perfect_crystal's_ballistic_conductance_per_fOhm_m2": 1.98, "percent_of_channels_reflected": 55.2, "program's_estimate_of_the_k_sum's_error_in_the_conductance_percent": 0.8}, "LAK": {"specific_resistance_fOhm_m2": 0.688, "conductance_per_fOhm_m2": 0.8277, "perfect_crystal's_ballistic_conductance_per_fOhm_m2": 1.92, "percent_of_channels_reflected": 57.0, "program's_estimate_of_the_k_sum's_error_in_the_conductance_percent": 0.9}, "PBEsol+SOC": {"specific_resistance_fOhm_m2": 0.683, "conductance_per_fOhm_m2": 0.8214, "perfect_crystal's_ballistic_conductance_per_fOhm_m2": 1.87, "percent_of_channels_reflected": 56.1, "program's_estimate_of_the_k_sum's_error_in_the_conductance_percent": 1.0}}, "clean_boundary's_specific_resistance_fOhm_m2": {"r²SCAN": 0.634, "PBEsol": 0.61, "LAK": 0.674, "PBEsol+SOC": 0.672}, "added_resistance_fOhm_m2": {"r²SCAN": 0.012, "PBEsol": 0.013, "LAK": 0.014, "PBEsol+SOC": 0.011}, "added_as_percent_of_the_clean": {"r²SCAN": 2, "PBEsol": 2, "LAK": 2, "PBEsol+SOC": 2}, "agreement": "The change is within our margin of 3% in every method.", "in_r²SCAN": {"guest's_neighbours_within_1.25_times_its_shortest_bonds_A": {"Ir": [1.72, 1.8]}, "widening_over_the_clean_boundary_A": 0.02, "grains'_slide_from_the_start_A": 0.02, "largest_change_in_a_distance_under_3.5_A_from_the_start_A": 0.01, "guest's_Bader_charge_e": -0.05}, "notes_on_the_results": {"doubts": ["In r²SCAN and PBEsol and LAK and PBEsol+SOC this cell or the clean one lacks the second, refined self-consistent run, so their difference is less sure."]}}, {"guests_per_nm2": 2.25, "guests'_spacing_along_their_rows_and_between_those_A": [5.4, 8.2], "doubts": ["Some of these results are doubtful; see the notes after them."], "results": {"r²SCAN": {"specific_resistance_fOhm_m2": 0.659, "conductance_per_fOhm_m2": 0.8554, "perfect_crystal's_ballistic_conductance_per_fOhm_m2": 1.96, "percent_of_channels_reflected": 56.4, "program's_estimate_of_the_k_sum's_error_in_the_conductance_percent": 0.8}, "PBEsol": {"specific_resistance_fOhm_m2": 0.636, "conductance_per_fOhm_m2": 0.8755, "perfect_crystal's_ballistic_conductance_per_fOhm_m2": 1.98, "percent_of_channels_reflected": 55.7, "program's_estimate_of_the_k_sum's_error_in_the_conductance_percent": 0.7}, "LAK": {"specific_resistance_fOhm_m2": 0.701, "conductance_per_fOhm_m2": 0.8195, "perfect_crystal's_ballistic_conductance_per_fOhm_m2": 1.93, "percent_of_channels_reflected": 57.5, "program's_estimate_of_the_k_sum's_error_in_the_conductance_percent": 0.8}, "PBEsol+SOC": {"specific_resistance_fOhm_m2": 0.693, "conductance_per_fOhm_m2": 0.8143, "perfect_crystal's_ballistic_conductance_per_fOhm_m2": 1.87, "percent_of_channels_reflected": 56.5, "program's_estimate_of_the_k_sum's_error_in_the_conductance_percent": 0.9}}, "clean_boundary's_specific_resistance_fOhm_m2": {"r²SCAN": 0.634, "PBEsol": 0.61, "LAK": 0.674, "PBEsol+SOC": 0.672}, "added_resistance_fOhm_m2": {"r²SCAN": 0.024, "PBEsol": 0.026, "LAK": 0.027, "PBEsol+SOC": 0.022}, "added_as_percent_of_the_clean": {"r²SCAN": 4, "PBEsol": 4, "LAK": 4, "PBEsol+SOC": 3}, "agreement": "All 4 methods with a value have it raise the resistance, by 3% to 4%.", "in_r²SCAN": {"guest's_neighbours_within_1.25_times_its_shortest_bonds_A": {"Ir": [1.72, 1.81]}, "widening_over_the_clean_boundary_A": 0.05, "grains'_slide_from_the_start_A": 0.04, "largest_change_in_a_distance_under_3.5_A_from_the_start_A": 0.09, "guest's_Bader_charge_e": -0.05}, "notes_on_the_results": {"doubts": ["In r²SCAN and PBEsol and LAK and PBEsol+SOC this cell or the clean one lacks the second, refined self-consistent run, so their difference is less sure."]}}, {"guests_per_nm2": 4.51, "guests'_spacing_along_their_rows_and_between_those_A": [2.7, 8.2], "doubts": ["Some of these results are doubtful; see the notes after them."], "results": {"r²SCAN": {"specific_resistance_fOhm_m2": 0.686, "conductance_per_fOhm_m2": 0.8354, "perfect_crystal's_ballistic_conductance_per_fOhm_m2": 1.96, "percent_of_channels_reflected": 57.3, "program's_estimate_of_the_k_sum's_error_in_the_conductance_percent": 0.8}, "PBEsol": {"specific_resistance_fOhm_m2": 0.663, "conductance_per_fOhm_m2": 0.8549, "perfect_crystal's_ballistic_conductance_per_fOhm_m2": 1.97, "percent_of_channels_reflected": 56.7, "program's_estimate_of_the_k_sum's_error_in_the_conductance_percent": 0.8}, "LAK": {"specific_resistance_fOhm_m2": 0.728, "conductance_per_fOhm_m2": 0.8017, "perfect_crystal's_ballistic_conductance_per_fOhm_m2": 1.93, "percent_of_channels_reflected": 58.4, "program's_estimate_of_the_k_sum's_error_in_the_conductance_percent": 0.8}, "PBEsol+SOC": {"specific_resistance_fOhm_m2": 0.716, "conductance_per_fOhm_m2": 0.8002, "perfect_crystal's_ballistic_conductance_per_fOhm_m2": 1.87, "percent_of_channels_reflected": 57.3, "program's_estimate_of_the_k_sum's_error_in_the_conductance_percent": 0.9}}, "clean_boundary's_specific_resistance_fOhm_m2": {"r²SCAN": 0.634, "PBEsol": 0.61, "LAK": 0.674, "PBEsol+SOC": 0.672}, "added_resistance_fOhm_m2": {"r²SCAN": 0.052, "PBEsol": 0.053, "LAK": 0.054, "PBEsol+SOC": 0.044}, "added_as_percent_of_the_clean": {"r²SCAN": 8, "PBEsol": 9, "LAK": 8, "PBEsol+SOC": 7}, "agreement": "All 4 methods with a value have it raise the resistance, by 7% to 9%.", "in_r²SCAN": {"guest's_neighbours_within_1.25_times_its_shortest_bonds_A": {"Ir": [1.73, 1.8]}, "widening_over_the_clean_boundary_A": 0.1, "grains'_slide_from_the_start_A": 0.07, "largest_change_in_a_distance_under_3.5_A_from_the_start_A": 0.13, "guest's_Bader_charge_e": -0.06}, "notes_on_the_results": {"doubts": ["In r²SCAN and PBEsol and LAK and PBEsol+SOC this cell or the clean one lacks the second, refined self-consistent run, so their difference is less sure."]}}], "the_boundary": {"about": "In r²SCAN, for the clean boundary in the periodic bicrystal. A bond joins atoms within 3.28 Å. An atom is disturbed if its neighbours lie, as a root mean square, over a tenth of the shortest bond from their places in either grain.", "lattice_constants_A": [3.845, 3.845, 3.845], "energy_J_m2": 1.286, "excess_volume_A3_per_A2": 0.3, "repeat's_area_A2": 22.2, "the_boundary's_plane_is": "a glide plane", "disturbed_atoms_per_nm2": 36.1, "net_bonds_missing_per_nm2": 27.1, "shortest_distances_A": {"bicrystal": {"Ir–Ir": 2.56}, "bulk": {"Ir–Ir": 2.72}}}, "structure_at_4.51_guests_per_nm2": {"guest's_place_among_the_atoms_between_counted_from_0": 15, "repeat_in_the_plane_A": [[2.7188, 0.0, 0.0], [0.0, 8.1564, 0.0]], "lower_crystal": {"fills_the_heights_below_A": 2.714, "vectors_A": [[-2.7188, 0.0, 0.0], [0.0, -8.1564, 0.0], [1.3594, 2.2657, 0.6408]], "atoms_A": [["Ir", 0.679, 2.041, 6.239]]}, "atoms_between_A": [["Ir", 2.039, 7.021, 3.034], ["Ir", 0.679, 1.138, 3.672], ["Ir", 2.038, 3.404, 4.31], ["Ir", 0.679, 5.671, 4.971], ["Ir", 2.038, 7.945, 5.591], ["Ir", 0.679, 2.048, 6.246], ["Ir", 2.038, 4.3, 6.879], ["Ir", 0.679, 6.579, 7.508], ["Ir", 2.038, 0.685, 8.176], ["Ir", 0.679, 2.943, 8.793], ["Ir", 2.038, 5.219, 9.422], ["Ir", 0.679, 7.477, 10.048], ["Ir", 2.038, 1.568, 10.774], ["Ir", 0.679, 3.883, 11.299], ["Ir", 2.038, 6.037, 11.993], ["H", 2.039, 7.839, 12.055], ["Ir", 0.679, 2.084, 13.095], ["Ir", 2.038, 8.043, 13.769], ["Ir", 0.679, 5.715, 14.303], ["Ir", 2.038, 3.48, 14.959], ["Ir", 0.679, 1.225, 15.626], ["Ir", 2.038, 7.092, 16.277], ["Ir", 0.679, 4.842, 16.876], ["Ir", 2.038, 2.58, 17.536], ["Ir", 0.679, 0.298, 18.182], ["Ir", 2.038, 6.198, 18.82], ["Ir", 0.679, 3.939, 19.466], ["Ir", 2.038, 1.673, 20.082], ["Ir", 0.679, 7.558, 20.744], ["Ir", 2.038, 5.291, 21.383], ["Ir", 0.679, 3.018, 22.024]], "upper_crystal": {"fills_the_heights_above_A": 22.342, "vectors_A": [[2.7188, 0.0, 0.0], [0.0, 8.1564, 0.0], [-1.3594, -2.2657, 0.6408]], "atoms_A": [["Ir", 2.038, 6.196, 18.817]]}}, "run_times": ["r²SCAN relaxation between two leads, in our DFT code (52 atoms): 10 s on one H200.", "r²SCAN relaxation of a bicrystal and its third vector, in our DFT code, 4 runs (76 to 153 atoms): 44 to 557 s each on 32 vCPUs (AMD EPYC, AMD EPYC 9755, Intel Xeon).", "r²SCAN relaxation between two leads, in our DFT code, 3 runs (53 to 209 atoms): 258 to 1,690 s each on 32 vCPUs (AMD EPYC, AMD EPYC 9755, Intel Xeon).", "r²SCAN transmission in our DFT code, 2 runs (76 to 305 atoms): 50 to 548 s each on one H100.", "PBEsol transmission in our DFT code, 2 runs (77 to 305 atoms): 75 to 508 s each on one H100.", "LAK transmission in our DFT code, 2 runs (76 to 305 atoms): 53 to 602 s each on one H100.", "transmission in our DFT code, with no result as it ran out of memory: 311 s on one H100.", "PBEsol+SOC transmission in our DFT code, in which at least one calculation stopped for want of memory: 5 s on 32 vCPUs (Intel Xeon).", "PBEsol+SOC transmission in our DFT code, 4 runs (76 to 305 atoms): 122 to 5,351 s each on one H100.", "PBEsol transmission in our DFT code, 2 runs (76 to 153 atoms): 608 to 5,894 s each on 32 vCPUs (AMD EPYC 9755, Intel Xeon).", "r²SCAN transmission in our DFT code, 2 runs (77 to 153 atoms): 1,555 to 2,266 s each on 32 vCPUs (AMD EPYC, AMD EPYC 9755).", "LAK transmission in our DFT code, 2 runs (77 to 153 atoms): 1,550 to 2,412 s each on 32 vCPUs (AMD EPYC, Intel Xeon).", "r²SCAN relaxation of a bicrystal and its third vector, in our DFT code, 2 runs (38 to 39 atoms): 33 to 304 s each on 16 vCPUs (Intel Xeon)."]}